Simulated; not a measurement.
{"formula": "ScWMoO6", "space_group": "P-31c", "property": "effective masses", "method": {"name": "r²SCAN+U without spin–orbit coupling or phonons, as the bare bands' conductivity masses, averaged over each edge's carriers at 300 K", "program": "The DFT code and BoltzTraP2 26.3.1"}, "notes": ["A carrier's mass is the harmonic mean over directions.", "The distance to the next band is the least at one k-point, among the states within 0.1 eV of the edge.", "Spin–orbit coupling on its heavy atoms can change the masses markedly.", "The moments are held in their order, which a real crystal may have lost at 300 K. Another order, even of nearly the same energy, can halve or double a heavy mass.", "These masses can depend strongly on the U, and with the same U two codes differed by a quarter in one of our tests. Real carriers in such a crystal may hop as small polarons, which are left out.", "Coordinates of k are in the reciprocal axes of the conventional cell.", "The remaining notes are on the crystal's structure and ground state.", "The gap in r²SCAN+U may be too narrow, but a U on Mo or W can also open a gap in a crystal that is really a metal.", "r²SCAN+U can choose the wrong magnetic order, or give one to a crystal that really has none."], "caution": "Some of these results are doubtful; see the notes after them.", "structure": {"cell": {"a": 5.215, "c": 8.903}, "sites": [["Sc", "2c", "1/3", "2/3", 0.25], ["W", "2d", "2/3", "1/3", 0.25], ["Mo", "2b", 0, 0, 0], ["O", "12i", 0.0261, 0.3575, 0.6319]], "relaxed_in": "r²SCAN+U (U = 3 eV on W and 2.7 eV on Mo)", "starting_structure": "a calculated one from the Alexandria database"}, "values": {"electron_mass_mₑ": 1.5, "electron_masses_by_direction_mₑ": {"in the ab plane": 1.4, "along c": 1.5}, "electron_density_of_states_mass_mₑ": 5.0, "effective_density_of_conduction_states_at_300_K_per_cm3": 2.8e+20, "conduction_bottom_at": "near k = (0.21, −0.08, 0.2)", "distance_to_the_next_conduction_band_of_its_spin_eV": 0.0, "hole_mass_mₑ": 7.9, "hole_masses_by_direction_mₑ": {"in the ab plane": 6.3, "along c": 16}, "hole_density_of_states_mass_mₑ": 16, "effective_density_of_valence_states_at_300_K_per_cm3": 1.6e+21, "valence_top_at": "L", "distance_to_the_next_valence_band_of_its_spin_eV": 0.17}, "ground_state": {"method": "r²SCAN+U", "program": "dft", "energy_above_hull_meV_per_atom": 51, "magnetic_order": "antiferromagnetic"}, "notes_on_the_results": {"on_the_method": {"known_error": "We have no test on magnets or on bands as narrow as its holes', whose masses depend strongly on the functional and the U, and whose real carriers often hop as small polarons."}}, "run_times": {"this_property": ["r²SCAN+U single point with band energies, 6 runs (18 atoms, 245 k-points, spin-polarised): from 13 s (bands at 56 k-points) to 59 s (bands at 320 k-points) on 16 vCPUs (AMD EPYC), summing to 3.2 min.", "BoltzTraP2, band interpolation and Boltzmann transport (18 atoms, 16 bands, 561 irreducible k-points): 13 s on 4 vCPUs (AMD EPYC).", "Together these used 52 vCPU-minutes."]}}